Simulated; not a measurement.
{"formula": "TeSe5", "space_group": "C2", "property": "point defect", "of": {"defect": "Sb on Se's site", "site": ["Se", "2b", 0, 0.9516, 0.5]}, "method": {"name": "r²SCAN+rVV10 supercell at one k-point, searched from several starting structures in PBEsol, corrected for its size, and set against HSE06's band edges", "program": "VASP 6.6.1, with our DFT code for the band edges and the permittivity, and pydefect 0.10.1 for the correction", "known_error": "Twenty-four acceptors' levels were 0.26 eV from measured ones on average, and mostly too deep; formation energies were 0.5 eV off for Schottky and Frenkel pairs, nearly all in halides, and a like calculation of neutral oxygen vacancies was 0.8 eV off."}, "notes": ["Charges from +1 to −1 were calculated, in a supercell of 48 atoms whose images lie 11.4 Å apart. There, at one mean-value k-point, away from Γ, VASP relaxed eleven defect structures with PBEsol, and then, with r²SCAN+rVV10, the best at each charge that the defect held. A relaxation stops, often at its first step in the second functional, once it is predicted to gain under 4 meV more in the first or 8 meV in the second, and that gain is counted. One that runs out of steps may have up to 50 meV left. The size correction (after Kumagai and Oba) uses a static permittivity of 12.1 to 19.0 by axis. Of three sites it is on the one that is lowest at a charge of −1, by 0.10 and 0.17 eV in PBEsol. Its other charges were started only there, and on another site its levels may differ. Of the five sites that Se has, only three were calculated.", "Only the nearest neighbours are listed, so longer bonds may be left out.", "The remaining notes are on the crystal's structure and ground state.", "Without spin–orbit coupling, a narrow gap in r²SCAN+rVV10 of a compound of Sb, Te, Hg or Tl can be too wide as well as too narrow."], "values": {"host_band_gap_eV": 1.38, "stable_charges": [0, -1], "transition_levels": [{"charges": "0/-1", "above_valence_band_eV": 0.02, "below_conduction_band_eV": 1.36, "kind": "shallow acceptor"}], "formation_energy_with_fermi_level_at_valence_band_top_eV": {"0": 1.37, "-1": 1.39}, "formation_energy_with_fermi_level_in_mid_gap_eV": 0.7, "growth_for_these_energies": {"favours_the_defect": "most", "chemical_potentials_from_elements_at_0_K_eV": {"Sb": -0.73, "Se": 0.0}, "in_equilibrium_with": ["elemental Se", "solid SbSe₂ (structure by analogy)"]}}, "structure": {"cell": {"a": 7.542, "b": 4.278, "c": 10.382, "beta": 90.66}, "sites": [["Te", "2a", 0, 0, 0], ["Se", "2b", 0, 0.9516, 0.5], ["Se", "4c", 0.1146, 0.6126, 0.3391], ["Se", "4c", 0.1149, 0.6164, 0.824]], "relaxed_in": "r²SCAN+rVV10", "starting_structure": "a calculated one, made by putting other elements into a structure from the Materials Project or the Crystallography Open Database and relaxing it with the learned potential PET-OMat"}, "ground_state": {"method": "r²SCAN+rVV10", "program": "our DFT code", "energy_above_hull_meV_per_atom": 1, "magnetic_order": "none"}, "notes_on_the_results": {"notes": ["Aligned by the mean electrostatic potential, HSE06's valence-band top lies 0.20 eV below r²SCAN+rVV10's, and its conduction-band bottom 0.27 eV above r²SCAN+rVV10's, whose gap is 0.90 eV with the supercell's settings. These values leave out spin–orbit coupling, which narrows the ground state's gap by 0.03 eV. Unless it is said below, a deep level stays put while those edges move, so its depth changes by that edge's shift.", "The level (0/−1) is shallow: no deeper state of its hole was found by a search that began in PBEsol, and a hydrogen-like model with a calculated band mass of 0.38 free-electron masses binds it by roughly 0.023 eV.", "At a charge of −1, it has 4 Se at 2.63 to 2.91 Å, where Se had 2 Se at 2.38 Å, and lies 0.3 Å off the site.", "These energies put the crystal 1 meV per atom above its competing phases of other formulas, which is within the functional's error, so it is taken as level with them, which narrows the chemical potentials' range or fixes them.", "These further numbers aren't settled. A state at a charge of 0 isn't counted, since some of the charge is in a band. If it is counted, then by r²SCAN+rVV10's own states, at +1, 0 and −1, (0/−1) lies 0.24 eV above the valence-band top. A carrier in a wide orbital is counted from its band edge there, and moves with it from r²SCAN to HSE06. The energy of so spread a hole depends on the cell. At its one k-point, the perfect crystal's highest filled level lies 0.10 eV below the valence-band top.", "The remaining notes are on the crystal's structure and ground state.", "The crystal's relaxation began in space group P1 with 6 atoms in the primitive cell, and ended within 0.03 Å of the higher symmetry of space group C2."]}, "run_times": {"this_property": ["Our DFT code, r²SCAN single point, 2 runs (6 atoms): 14 s (60 k-points) and 28 s (252 k-points) on 4 vCPUs (Intel Xeon).", "Our DFT code, r²SCAN single point with band energies, 5 runs (6 atoms): from 8 s (60 k-points, bands at 15 k-points) to 53 s (60 k-points, bands at 166 k-points) on 4 vCPUs, summing to 2.1 min.", "Our DFT code, HSE06 single point with band energies (6 atoms, 96 k-points, bands at 7 k-points): 2.3 min on 16 vCPUs (Intel Xeon).", "Our DFT code, r²SCAN DFPT Γ-point phonons, permittivity and Born charges with their ground state (6 atoms, 168 k-points, 1,014-point k-mesh for the density and further k-points of its own for the field's response): 5.0 min on 16 vCPUs (Intel Xeon).", "pydefect, finite-size charge corrections, 10 runs: 2 to 3 s each on 4 vCPUs (AMD EPYC), summing to 22 s.", "Its runs, timed or not, include those on the perfect crystal, and any on an element, but not those behind its hull of competing phases."]}}